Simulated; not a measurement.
{"reaction": "Fe(PF3)4 → Fe(PF3)3 + PF3", "what": "Loss of PF3 from tetrakis(trifluorophosphine)iron as a neutral molecule, in the gas", "ligands": {"PF3": "trifluorophosphine"}, "about": "Each species is calculated as one uncharged molecule in vacuum, in its lowest form found, whatever its form in a real solid, liquid or vapour. Molecules are chosen to fill series, and some have never been made.", "series": ["Loss of PF3 from M(PF3)4 as a neutral molecule, in the gas", "Loss of PF3 from Fe(PF3)ₙ as a neutral molecule, in the gas"], "method": {"program": "The DFT code, in Gaussian basis sets, with all electrons and scalar relativity (X2C).", "structures": "Shapes, conformers and spins were searched with the learned potential OrbMol-v2. The lowest few of each spin were then relaxed in PBE0-D3(BJ), which also gave the harmonic vibrations. That used x2c-TZVPPall on C and H, and the energies' basis on other atoms.", "energies": "Single points on those structures, each with a search for lower electronic states, in x2c-TZVPPall (quadruple zeta from K on) with added diffuse functions, and with no counterpoise correction. Open shells are unrestricted, and so is a singlet where that lowers it. Each species has the spin that is lowest in ωB97M-V, which is the main method. ωB97M(2) is a double hybrid. Its second-order term can fail badly for a partly filled d shell, above all in the first row.", "thermal_terms": "An ideal gas at 1 bar, of rigid rotors with PBE0-D3(BJ)'s unscaled harmonic vibrations. The entropy of modes under about 100 cm⁻¹ is damped by Grimme's formula. Only one conformer counts, so entropies and free energies of floppy molecules are rough. All the methods share these terms, and the spin–orbit shift.", "charges_and_bond_orders": "Intrinsic charges and spin populations come from the DFT code's own form of intrinsic atomic orbitals, and bond orders are Wiberg–Mayer indices in similar orbitals.", "spin_orbit_coupling": "Only degenerate radicals' first-order lowering is counted, from their PBE0 orbitals, or for a free atom from the DFT code's built-in PBE atom."}, "check_against_measurements": "On 25 measured binding enthalpies of neutral ligands (mostly CO on transition metals, and amines and ethers on group 13), ωB97M-V is off by a mean of 13 kJ/mol (12%), and misses the marks that were set beforehand. Its changes between like molecules are 52% off, and 23 of the 27 clear ones have the right sign. The other methods' mean errors are PBE0-D3(BJ) 14% (a miss), r²SCAN-D4 17% (a miss), ωB97M(2) 27% (a miss), CCSD(T) 9.9% on 18. CCSD(T)'s leaves out 2 cases with a free Cu atom or opposed spins, withheld by a rule made after this check showed that such values can be far off.", "check_of_the_search": "Of 139 random reactions that were searched again, with 2.5 times the effort and other random starts, 0 of 263 species and 2 of 32 saddles came out over 4 kJ/mol lower. The largest fall in a barrier was 41 kJ/mol (13%). The reaction enthalpies moved by a mean of 0.1 kJ/mol (0.04%). That leaves out 1 whose repeat hadn't ended.", "products_less_reactants": {"enthalpy_at_298_K_kJ_per_mol": {"ωB97M-V": 132.0, "PBE0-D3(BJ)": 146.6, "r²SCAN-D4": 165.4, "ωB97M(2)": 183.5}, "agreement": "The 4 values agree on its sign. They span 52 kJ/mol, or 39% of ωB97M-V's.", "no_value": {"CCSD(T)": "A run failed, or lacked memory."}, "its_parts_kJ_per_mol": {"ωB97M-V electronic energy": 139.4, "spin–orbit shift": 0.0, "PBE0-D3(BJ) zero-point energy": -7.0, "heating to 298 K": -0.3}, "PBE0-D3(BJ)_entropy_at_298_K_J_per_mol_K": 177, "ωB97M-V_Gibbs_energy_at_1_bar_kJ_per_mol": {"298 K": 79, "500 K": 41, "700 K": 3}, "D3(BJ)_dispersion's_part_of_PBE0's_value_kJ_per_mol": 19.5}, "the_broken_bond_in_PBE0-D3(BJ)": {"ligand": "PF3", "distances_Å": {"Fe–P": 2.146}, "bond_order": 0.64, "relaxed_force_constant_N_per_m": 169, "ligand's_intrinsic_charge_e": 0.03, "ligand's_Bader_charge_e": -0.04, "electronic_energy_to_part_the_unrelaxed_fragments_kJ_per_mol": 159, "their_relaxation_afterwards_kJ_per_mol": {"the rest": -4, "the ligand": -1}}, "ceilings_on_the_rate": {"method": "A rough ceiling, as no path was searched: the equilibrium constant, times the rate at which the two products would rejoin if every collision of hard spheres 5 Å across did so, and at most kT/h. A barrier to rejoining, a change of spin or the need to line up makes the real rate lower, perhaps by powers of ten. It's the forward rate alone, in the high-pressure limit, so a small molecule at a reactor's pressure can be far slower, and a surface far faster. The rates aren't checked against measurements, and an error of 10 kJ/mol changes one 8-fold at 300 °C. The methods share their entropies, whose error can be tenfold too, and isn't in the spread.", "200 °C": {"log10_of_the_rate_per_s": {"ωB97M-V": 4.6, "PBE0-D3(BJ)": 3.0, "r²SCAN-D4": 0.9, "ωB97M(2)": -1.1}, "spread_across_methods_in_powers_of_ten": 5.7, "in_ωB97M-V": {"set_by": "the products' parting", "ΔH_kJ_per_mol": 130, "log10_of_the_prefactor_of_exp(−ΔH/RT)_per_s": 18.9}}, "300 °C": {"log10_of_the_rate_per_s": {"ωB97M-V": 7.1, "PBE0-D3(BJ)": 5.8, "r²SCAN-D4": 4.1, "ωB97M(2)": 2.4}, "spread_across_methods_in_powers_of_ten": 4.7, "in_ωB97M-V": {"set_by": "the products' parting", "ΔH_kJ_per_mol": 128, "log10_of_the_prefactor_of_exp(−ΔH/RT)_per_s": 18.8}}, "400 °C": {"log10_of_the_rate_per_s": {"ωB97M-V": 8.9, "PBE0-D3(BJ)": 7.8, "r²SCAN-D4": 6.3, "ωB97M(2)": 4.9}, "spread_across_methods_in_powers_of_ten": 4.0, "in_ωB97M-V": {"set_by": "the products' parting", "ΔH_kJ_per_mol": 127, "log10_of_the_prefactor_of_exp(−ΔH/RT)_per_s": 18.8}}}, "species": [{"species": "Fe(PF3)4", "name": "tetrakis(trifluorophosphine)iron", "formula": "F12FeP4", "spin": "triplet", "⟨S²⟩_in_ωB97M-V": 2.03, "spins_tried": ["singlet", "triplet"], "electronic_energies_of_other_low_spins_over_this_one_kJ_per_mol": {"broken-symmetry singlet (a mixture of spins, with ⟨S²⟩ = 1.01 in ωB97M-V)": {"ωB97M-V": 41.0, "PBE0-D3(BJ)": 40.3, "r²SCAN-D4": 38.0, "ωB97M(2)": 18.9}}, "starts_relaxed": {"by the learned potential": 34, "by DFT, until clearly higher": 8}, "in_PBE0-D3(BJ)": {"bonds_to_the_centre": [{"ligand": "PF3", "count": 2, "distances_Å": {"Fe–P": 2.11}, "bond_order": 0.68, "relaxed_force_constant_N_per_m": 200, "ligand's_intrinsic_charge_e": -0.07}, {"ligand": "PF3", "count": 2, "distances_Å": {"Fe–P": 2.146}, "bond_order": 0.64, "relaxed_force_constant_N_per_m": 169, "ligand's_intrinsic_charge_e": 0.03}], "angles_degrees": {"P–Fe–P": [97, 100, 151]}, "centre's_charge_e": {"intrinsic": 0.08, "Bader": 0.26}, "centre's_intrinsic_spin_population": 1.74, "dipole_moment_D": 1.43, "highest_filled_level_eV": -7.38, "orbital_gap_eV": 4.18, "zero_point_energy_kJ_per_mol": 112.6, "entropy_at_298_K_J_per_mol_K": 628, "strongest_harmonic_infrared_bands_[cm⁻¹,km/mol]": [[507, 561], [856, 927], [882, 474], [904, 978], [916, 442]], "atoms_Å": "Fe 0.000 0.000 0.000; F 2.108 0.870 -2.209; P 0.794 0.058 -1.954; F -0.047 0.656 -3.130; F 1.227 -1.263 -2.669; F -2.755 -0.729 -1.452; P -1.676 -1.208 -0.427; F -2.653 -1.577 0.741; F -1.485 -2.652 -0.997; F -1.912 2.267 1.237; P -0.950 1.923 0.059; F -1.885 2.323 -1.117; F -0.074 3.212 0.099; F 2.787 -1.126 1.138; P 1.292 -1.476 0.869; F 0.944 -2.070 2.269; F 1.508 -2.813 0.106"}}, {"species": "Fe(PF3)3", "name": "tris(trifluorophosphine)iron", "formula": "F9FeP3", "spin": "triplet", "⟨S²⟩_in_ωB97M-V": 2.058, "spins_tried": ["singlet", "triplet"], "electronic_energies_of_other_low_spins_over_this_one_kJ_per_mol": {"broken-symmetry singlet (a mixture of spins, with ⟨S²⟩ = 1.00 in ωB97M-V)": {"ωB97M-V": 64.8, "PBE0-D3(BJ)": 64.8, "r²SCAN-D4": 67.7, "ωB97M(2)": 61.1}}, "starts_relaxed": {"by the learned potential": 34, "by DFT, until clearly higher": 7}, "in_PBE0-D3(BJ)": {"bonds_to_the_centre": [{"ligand": "PF3", "count": 3, "distances_Å": {"Fe–P": 2.117}, "bond_order": 0.76, "relaxed_force_constant_N_per_m": 190, "ligand's_intrinsic_charge_e": -0.07}], "angles_degrees": {"P–Fe–P": [100]}, "centre's_charge_e": {"intrinsic": 0.2, "Bader": 0.35}, "centre's_intrinsic_spin_population": 2.02, "dipole_moment_D": 3.15, "highest_filled_level_eV": -7.0, "orbital_gap_eV": 3.87, "zero_point_energy_kJ_per_mol": 83.1, "entropy_at_298_K_J_per_mol_K": 531, "strongest_harmonic_infrared_bands_[cm⁻¹,km/mol]": [[503, 370], [842, 727], [871, 1092], [893, 170], [946, 220]], "atoms_Å": "Fe 0.000 0.000 0.000; F 1.977 2.027 -1.535; P 0.564 1.345 -1.535; F 0.573 0.898 -3.039; F -0.290 2.640 -1.709; F -0.703 0.880 3.017; P -0.104 1.335 1.641; F -0.954 2.631 1.462; F 1.190 2.012 2.215; F -2.902 1.091 -0.603; P -2.061 -0.214 -0.434; F -2.541 -0.941 -1.740; F -3.025 -0.956 0.557"}}, {"species": "PF3", "name": "phosphorus trifluoride", "formula": "F3P", "smiles": "FP(F)F", "spin": "singlet"}], "run_times": ["search over shapes, conformers and spins, with the learned potential OrbMol-v2, 3 runs (4 to 17 atoms): 13 to 153 s each on 4 vCPUs (AMD EPYC).", "PBE0-D3(BJ) relaxations and vibrations, in the DFT code (17 atoms): 11,447 s on 16 vCPUs (AMD EPYC).", "single points in four functionals, with PBE0's charges and bond orders, in the DFT code, 2 runs (17 atoms): 359 to 565 s each on 16 vCPUs (AMD EPYC).", "PBE0-D3(BJ) relaxations and vibrations, in the DFT code (13 atoms): 10,554 s on 8 vCPUs (AMD EPYC).", "single points in four functionals, with PBE0's charges and bond orders, in the DFT code, 2 runs (13 atoms): 390 to 615 s each on 8 vCPUs (AMD EPYC).", "PBE0-D3(BJ) relaxations and vibrations, in the DFT code (4 atoms): 23 s on 4 vCPUs (AMD EPYC).", "single points in four functionals, with PBE0's charges and bond orders, in the DFT code (4 atoms): 13 s on 4 vCPUs (AMD EPYC).", "CCSD(T), not tried on CPUs once it had given no value on a GPU: 3 s on 4 vCPUs (AMD EPYC).", "CCSD(T) in a triple-zeta basis, and MP2 in a quadruple-zeta one, in the DFT code (13 atoms): 208 s on one H200.", "CCSD(T) in a triple-zeta basis, and MP2 in a quadruple-zeta one, in the DFT code (4 atoms): 8 s on 4 vCPUs (AMD EPYC).", "PBE0-D3(BJ) single points of the two unrelaxed fragments, in the DFT code (13 atoms): 55 s on 8 vCPUs (AMD EPYC)."]}